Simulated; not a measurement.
{"material": "amorphous Ti₀.₇Hf₀.₃O₂ on InP", "family": "amorphous insulators on silicon, germanium and other cubic channels", "design": {"channel": "InP", "host": "Ti", "guest": "Hf", "share": 0.3, "nitrogen": 0}, "what": "band alignment of amorphous Ti₀.₇Hf₀.₃O₂ and InP(001), as the mean of 10 stacks", "method": "A stack is periodic, with two abrupt interfaces on InP(001), and has no native oxide, interlayer or hydrogen. No fixed charge is added. Both of the channel's faces end in In. The insulator has just enough extra anions to take the electrons of the faces' cut bonds. The insulator was melted and quenched between the faces by the learned potential PET-MAD, with every mass set to 25 u, under restraints that keep the channel whole, its back bonds free of anions, the anions apart and the film unpolarised. Then r²SCAN relaxed it for up to about eight steps at one k-point, with the channel's inner planes held, and lined up the two sides by the potentials at their atoms. The insulator's edges are medians over 6 cells of the glass alone, which PET-MAD quenched and r²SCAN relaxed. They are from PBE0 with 1/ε∞ of exact exchange, in one snapshot of PET-MAD's zero-point and 300 K vibrations. The channel's edges are HSE06's at r²SCAN's lattice, with the valence edge raised as spin–orbit coupling raises r²SCAN's. The code is our DFT code, but for the channel's lattice and spin–orbit shift and the glass's ε∞, which are VASP's. VASP is version 6.6.1, in our patched build r9 for the channel, and our patched build r10 for the permittivity. Stacks and cells of the glass are tested by their structures, with limits of our own, and those that fail are left out of the means. A stack fails if no chain of bonds leads through its insulator, if it holds a molecule of N₂, or if it partly crystallised. A cell of the glass fails for either of the last two reasons, and also counts as partly crystallised if neighbouring cations' bond-order vectors q₆ overlap by over 0.5 on average. One with a bond between two anions is also run in r²SCAN on 2×2×2 k-points, and fails unless it has a gap of at least 0.5 eV there. Any that fail several tests are counted under only one. The method's own check against measurements was made without these tests. In 4 of the 6 cells of the glass that count, the conduction edge passes over a different number of empty levels in the snapshot than at rest, so its shift with the vibrations is partly a change of level. PET-MAD gives forces in two ways, as the gradient of its energy and by a quicker direct prediction, which needn't agree with it. The glass alone was quenched with the gradient. The stacks, and the glasses in the method's own check against measurements, were quenched with the direct forces. On average, the middles of the stacks' films are 90% as dense as the glass. The optical permittivity is from r²SCAN in VASP.", "check_against_measurements": {"summary": "This method failed its check, against internal photoemission from one group on 12 channels and photoemission from seven groups on silicon. Between channels, a change in the insulator's conduction edge over the channel's valence edge was 0.68 eV off (root mean square), where 0.5 was allowed and predicting no change gives 0.70. A change of insulator was 0.69 eV off for electrons, against 0.64, and 0.87 for holes, against 0.92. Without silica, both were about twice as far off as predicting no change. Against internal photoemission, the conduction edges of insulators other than silica lay 0.5 eV too low on silicon, on average, and 0.5 eV too high on germanium. Barriers for holes were 0.7 eV too high on average, and Al₂O₃'s and HfO₂'s on silicon 0.9 to 2.3 eV too high. Nine of the alloy channels weren't compared, SiGe among them. The channel's gap, which the barrier for electrons subtracts, is unchecked, as are the density, the permittivity and the bonds.", "properties": {}}, "caveats": ["The potential feels no long-range field, and it sets where the ions near the interface end up, and so the interface's dipole. Melting eight pairs again in r²SCAN moved their mean barriers by up to 0.7 eV, and the standard errors leave that out.", "A stack has a gap if r²SCAN gives it over 0.3 eV at its one k-point. The others are averaged in, and the mean is unsound if they are the majority.", "By our own rule, a cell is partly crystallised if its cations' strongest Bragg peak is over half a perfect crystal's. Glassy ones have 0.15 to 0.4 of it, and some lie between.", "The hybrid's gaps of these glasses can miss those of real films by about 2 eV either way. Silica's is 9.9 eV against a measured 8.9 (Afanas'ev and Stesmans, 2000)."], "percent_of_stacks_with_a_gap": 100.0, "channel_gap_ev": 1.329, "values": {"electron_barrier_ev": 1.514, "hole_barrier_ev": 2.127, "insulator_gap_ev": 4.971, "density_g_cm3": 4.977, "optical_permittivity": 4.516}, "standard_errors_of_sampling": {"electron_barrier_ev": 0.062, "hole_barrier_ev": 0.078, "insulator_gap_ev": 0.092, "density_g_cm3": 0.068, "optical_permittivity": 0.079}, "standard_deviation_between_stacks_ev": 0.157, "with_the_glass_edges_from": {"r2scan": {"electron_barrier_ev": 0.699, "hole_barrier_ev": 1.374}, "hse06": {"electron_barrier_ev": 1.233, "hole_barrier_ev": 2.023}, "dielectric_dependent_pbe0_at_rest": {"electron_barrier_ev": 1.484, "hole_barrier_ev": 2.272}}, "tests_of_the_structures": {"stacks": {"calculated": 10, "passed": 10}, "cells_of_the_glass": {"calculated": 6, "passed": 6}}, "definitions": "The barrier for holes is the channel's valence edge less the insulator's, and that for electrons is the insulator's conduction edge less the channel's. By our own rule, the glass's valence edge passes over one filled level for every 20 anions, which in oxides usually puts it 0.2 to 0.7 eV under the highest, and with nitrogen can put it further. Its conduction edge passes over up to as many empty levels that are spread over fewer than ten atoms.", "run_times": ["r²SCAN and HSE06 on the channel's crystal in our DFT code (8 atoms): 28 s on 16 vCPUs (AMD EPYC).", "melt and quench of the insulator on the channel with PET-MAD, 10 runs (241 atoms): 702 to 1,224 s each on 16 vCPUs (AMD EPYC, Intel Xeon).", "r²SCAN relaxation of the stack in our DFT code, 10 runs (241 atoms): 287 to 960 s each on 16 vCPUs (AMD EPYC, Intel Xeon).", "melt, quench and vibrations of the glass with PET-MAD, on its energy's gradient, 6 runs (102 atoms): 4,078 to 4,319 s each on 4 vCPUs (AMD EPYC).", "r²SCAN relaxation of the glass in our DFT code, 6 runs (102 atoms): 180 to 432 s each on 16 vCPUs (AMD EPYC).", "levels of the glass in our DFT code, once with HSE06 and twice with dielectric-dependent PBE0, 6 runs (102 atoms): 377 to 1,117 s each on 16 vCPUs (AMD EPYC, Intel Xeon)."]}